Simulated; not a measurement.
{"formula": "ZrMo2", "space_group": "Fd-3m", "property": "the elastic constants, and the bulk, shear and Young's moduli", "method": {"name": "small strains, starting from the crystal as relaxed in r²SCAN", "program": "VASP 6.6.1", "run_in": "r²SCAN", "as_run": ["VASP strained the relaxed crystal, in r²SCAN."], "in_general": "The cell is strained slightly along each independent direction, its atoms are relaxed, and the elastic constants are read from the stresses, in the ground state's own method and magnetic order. The moduli are Hill's means for a dense polycrystal at 0 K. They say how a perfect crystal gives at first, and nothing of when it yields or breaks. Our DFT code, VASP or ABINIT gives the forces and stresses, and our own scripts fit the constants to them. Outside our DFT code they also relax the atoms, and they correct VASP's stress for its cutoff."}, "notes": ["VASP strained the relaxed crystal, in r²SCAN."], "structure": {"origin_choice": 2, "cell": {"a": 7.592}, "sites": [["Zr", "8a", 0.125, 0.125, 0.125], ["Mo", "16d", 0.5, 0.5, 0.5]], "relaxed_in": "r²SCAN", "starting_structure": "a measured one from the Crystallography Open Database"}, "values": {"bulk_modulus_in_GPa": 197, "shear_modulus_in_GPa": 61, "Young's_modulus_in_GPa": 165}, "notes_on_the_results": {"notes": ["Elastic constants in GPa (atoms relaxed under strains of about 2%): C₁₁ = 268, C₁₂ = 162, C₄₄ = 67.0.", "A polycrystal, by Hill's mean: bulk modulus 197 GPa, shear modulus 60.8 GPa, Young's modulus 165 GPa, Poisson's ratio 0.36."]}, "run_times": {"this_calculation": ["The learned potential PET-OMat, finite-difference Hessian to precondition DFT's relaxation, 2 runs (6 atoms): 9 s each on 4 vCPUs (AMD EPYC).", "VASP, r²SCAN relaxation in a fixed cell for the elastic constants (6 atoms, 13×13×13 k-mesh, 3 steps): 9.3 min on 32 vCPUs (Intel Xeon).", "VASP, r²SCAN relaxation in a fixed cell for the elastic constants (6 atoms, 13×13×13 k-mesh, 3 steps): 19 min on 16 vCPUs (Intel Xeon).", "Together these used 10 vCPU-hours."]}}